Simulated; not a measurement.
{"formula": "Cu2HgSnTe2Se2", "space_group": "C2", "property": "point defect", "of": {"defect": "Te vacancy"}, "method": {"name": "HSE06 supercell at one k-point, with the atoms held where r²SCAN+rVV10 left them after a search in PBEsol, and corrected for its size", "program": "VASP 6.6.1, with our DFT code for the band gap and the permittivities, and pydefect 0.10.1 for the correction", "known_error": "Seven anion vacancies' levels were 0.5 eV from measured ones on average; those tests had no host whose gap r²SCAN closes."}, "notes": ["Charges from +2 to 0 were calculated, in a supercell of 48 atoms whose images lie 11.2 Å apart. There, at one mean-value k-point, away from Γ, VASP relaxed six defect structures with PBEsol, and then, with r²SCAN+rVV10, the best at each charge that the defect held. A relaxation stops, often at its first step in the second functional, once it is predicted to gain under 4 meV more in the first or 8 meV in the second, and that gain is counted. One that runs out of steps may have up to 50 meV left. The size correction (after Kumagai and Oba) uses a static permittivity of 17 to 20 by axis, from our DFT code's perturbation theory with r²SCAN. That functional gives this crystal next to no gap, so the permittivity is a rough one, from a coarse k-mesh that avoids the points of high symmetry.", "The remaining notes are on the crystal's structure and ground state.", "r²SCAN+rVV10 puts Cu's and Ag's filled d levels too high, so such a compound's gap is typically 0.6 to 1.1 eV too narrow, and can close."], "caution": "Some of these results are doubtful; see the notes after them.", "values": {"host_band_gap_eV": 0.37, "stable_charges": [0], "further_charges_may_be_stable": true, "transition_levels": []}, "structure": {"cell": {"a": 13.254, "b": 6.028, "c": 6.018, "beta": 116.4}, "sites": [["Cu", "4c", 0.2499, 0, 0.2766], ["Hg", "2a", 0, 0.4976, 0], ["Sn", "2b", 0, 0.0284, 0.5], ["Te", "4c", 0.1451, 0.7609, 0.8873], ["Se", "4c", 0.14, 0.2514, 0.3918]], "relaxed_in": "r²SCAN+rVV10", "starting_structure": "a calculated one from the Open Quantum Materials Database"}, "ground_state": {"method": "r²SCAN+rVV10", "program": "our DFT code", "energy_above_hull_meV_per_atom": 23, "magnetic_order": "none"}, "notes_on_the_results": {"notes": ["VASP then ran HSE06 on one of the defect's structures and on the perfect cell, with the atoms held. Those are the states that were stable in r²SCAN or might become so, and the hybrid hasn't tested any other charge. The valence-band top is the perfect cell's highest level, moved by r²SCAN's step from its k-point to the true top, and the gap of 0.4 eV is HSE06's by our DFT code. Spin–orbit coupling is left out, and may narrow that gap by up to a few tenths of an eV.", "The defect is neutral at every Fermi level, with no level found in the gap. No positive state was found to be stable in the gap. No negative state was found to be stable in the gap.", "Counting from the valence-band top, the study from r²SCAN+rVV10's energies, in the same gap, has no level in the gap.", "At a charge of 0, its 2 nearest Cu (at first 2.57 Å away) move about 0.55 Å outwards, its nearest Sn (at first 2.78 Å away) moves about 0.75 Å inwards, and its nearest Hg (at first 2.80 Å away) moves about 0.3 Å outwards.", "No run was made at a negative charge, since the search stops where PBEsol shows no level of the defect's own for more electrons, so such a state isn't ruled out.", "In r²SCAN+rVV10 the crystal's bands meet or nearly do, so its step to the valence-band top is rough."]}, "run_times": {"this_property": ["Our DFT code, r²SCAN single point, 2 runs (8 atoms): 18 s (50 k-points) and 82 s (432 k-points) on 4 vCPUs (Intel Xeon Platinum 8488C).", "Our DFT code, r²SCAN single point with band energies, 3 runs (8 atoms): from 15 s (5×5×5 k-mesh, bands at 4 k-points) to 2.2 min (200 k-points, bands at 296 k-points) on 4 vCPUs (Intel Xeon), summing to 2.8 min.", "Our DFT code, r²SCAN single point with band energies (8 atoms, 200 k-points, bands at 10 k-points): 6 s on 16 vCPUs (AMD EPYC).", "Our DFT code, HSE06 single point with band energies, 3 runs (8 atoms, 75 k-points): from 2.5 min (bands at 2 k-points) to 3.4 min (bands at 5 k-points) on 16 vCPUs (AMD EPYC), summing to 8.8 min.", "Our DFT code, HSE06 single point (8 atoms, 75 k-points): 73 s on 16 vCPUs (AMD EPYC).", "Our DFT code, r²SCAN DFPT permittivity and Born charges with their ground state (8 atoms, 42 k-points): 3.0 min on 16 vCPUs (AMD EPYC).", "Our DFT code, r²SCAN DFPT Γ-point phonons with their ground state (8 atoms, 42 k-points): 78 min on 4 vCPUs (Intel Xeon 6975P-C).", "pydefect, finite-size charge corrections, 3 runs: 2 to 3 s each on 4 vCPUs (Intel Xeon), summing to 7 s.", "Its runs, timed or not, include those on the perfect crystal, and the semilocal search for the defect's structures."]}}